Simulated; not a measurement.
{"formula": "RbPb2PuO6", "space_group": "R3", "property": "relaxed structure and formation energy", "method": {"name": "r²SCAN", "program": "dft", "known_error": "On compounds of Pa to Cm in our tests, with or without rVV10, it missed over 50 measured formation enthalpies by 0.07 to 0.08 eV per atom and 147 volumes by 2.2% on average."}, "notes": ["A learned potential took the relaxation's first steps, and DFT finished it. No distortion of lower symmetry was looked for, except any that an order of spins or orbitals brings, so the crystal may be unstable against one.", "The values with spin–orbit coupling rest on a further run, with no atom moved and the spins started along c. All the others leave it out. With Pa to Cm we haven't tested the coupling's effect on the formation energy against measurement, and it can differ much between functionals and between programs.", "The hull is built from a list of measured and predicted phases of these elements, in the same method. Most of those were relaxed by a learned potential and then loosely by DFT, which in a few left the potential's cell as it was.", "In our tests the cohesive energies of Th to Cm missed by up to 1 eV per atom.", "Without spin–orbit coupling, which lowers free atoms of Tl, Pb, Bi and Po, the cohesive energy is too high.", "The density takes Pu's mass number as 244.", "A label such as Pb1 counts that element's sites, in the structure's order.", "The formation energy is relative to bcc Rb, fcc Pb, distorted δ-Pu (not its usual form, antiferromagnetic in r²SCAN, unlike the real metal) and O₂ molecules.", "Our list of phases has no other structure of this formula, so none was compared.", "A partly filled 5f shell has several states in r²SCAN, and a calculation can end in one that is up to 0.1 eV per atom above the lowest, with another gap and another ranking of the magnetic orders.", "The moments on plutonium are the spins alone, without the orbital moment, which opposes the spin and is usually as large or larger. The real moments on plutonium, and their order, may be quite different, or they may vanish.", "Plutonium has no stable isotope, so this crystal is radioactive.", "Its gap is called direct or indirect in the zone of the magnetic cell, which is twice as large as the crystal's primitive cell and folds its bands. r²SCAN puts the filled 5f levels of plutonium too high and the empty ones too low, so the real gap may be much wider than r²SCAN's, as it was by 1.5 to 2 eV in our tests of three dioxides.", "With spin–orbit coupling a gap in r²SCAN is usually too narrow, so it needn't be nearer the real one than the gap without.", "r²SCAN can choose the wrong magnetic order, or give one to a crystal that really has none."], "values": {"formation_energy_eV_per_atom": -1.848, "energy_above_hull_meV_per_atom": 123, "cohesive_energy_eV_per_atom": 4.51, "band_gap_eV": 1.57, "gap_is_direct": false, "least_direct_gap_eV": 1.64, "density_g_per_cm3": 7.59, "volume_Å3_per_atom": 18.37, "magnetic_order": "antiferromagnetic", "kind_of_order_is_decided_in_this_method": true, "net_moment_μB_per_formula_unit": 0.0, "formation_energy_with_spin_orbit_eV_per_atom": -1.845, "band_gap_with_spin_orbit_eV": 1.15, "dimensions_of_bonding": 3, "is_polar": true, "nearest_neighbours_Å": {"Pu–O": 2.01, "Pb–O": 2.4, "Rb–O": 2.72}, "neighbours": {"Rb": "6 O (3 at 2.72 and 3 at 3.15 Å) [RbO₆ octahedron, uneven bonds, angles 78 to 106°]", "Pb1": "6 O (3 at 2.40 and 3 at 2.67 Å)", "Pb2": "6 O (3 at 2.43 and 3 at 2.75 Å)", "Pu": "6 O (3 at 2.01 and 3 at 2.03 Å) [PuO₆ octahedron, angles 86 to 94°]", "O1": "1 Pu at 2.03 Å, 2 Pb at 2.43 and 2.67 Å and 1 Rb at 3.15 Å", "O2": "1 Pu at 2.01 Å, 2 Pb at 2.40 and 2.75 Å and 1 Rb at 2.72 Å"}, "shortest_distances_of_other_pairs_Å": {"Pb–Pu": 3.47, "Rb–Pb": 3.53}, "lowest_mixture_of_other_formulas": [{"formula": "Rb2Pu2O7", "space_group": "P-1", "share_of_atoms": 0.55, "formation_energy_eV_per_atom": -2.613, "structure_is_by_analogy": true}, {"formula": "Pb3O4", "space_group": "P4_2/mbc", "share_of_atoms": 0.35, "formation_energy_eV_per_atom": -1.166, "structure_is_from": "the Materials Project"}, {"formula": "PbO", "space_group": "P4/nmm", "share_of_atoms": 0.1, "formation_energy_eV_per_atom": -1.248, "structure_is_from": "the Materials Project"}], "energy_above_that_mixture_meV_per_atom": 123}, "structure": {"cell": {"a": 6.201, "c": 16.55}, "sites": [["Rb", "3a", 0, 0, 0], ["Pb", "3a", 0, 0, 0.2131], ["Pb", "3a", 0, 0, 0.7387], ["Pu", "3a", 0, 0, 0.5288], ["O", "9b", 0.0076, 0.2802, 0.4636], ["O", "9b", 0.0982, 0.704, 0.27]], "relaxed_in": "r²SCAN", "before_relaxation": {"source": "a calculated one from the Alexandria database", "space_group": "R3", "cell": {"a": 6.244, "c": 16.953}, "sites": [["Rb", "3a", 0, 0, 0], ["Pb", "3a", 0, 0, 0.213], ["Pb", "3a", 0, 0, 0.7408], ["Pu", "3a", 0, 0, 0.5313], ["O", "9b", 0.0114, 0.2832, 0.4668], ["O", "9b", 0.0986, 0.7059, 0.2709]]}}, "notes_on_the_results": {"notes": ["Through its 6 O, Pb1 shares edges with 3 Pu, and corners with 6 Pb (Pb–O–Pb 114 to 137°). Through its 6 O, Pb2 shares a face with 1 Pu, and corners with 6 Pb (Pb–O–Pb 114 to 137°) and 3 Pu. Through its 6 O, Pu shares a face with 1 Pb, edges with 3 Pb, and corners with 3 Pb. That count leaves out Rb."]}, "run_times": {"relaxation_and_ground_state": ["The learned potential PET-OMat, first guess at the structure, which DFT may not use (10 atoms): 10 s on 4 vCPUs (AMD EPYC).", "r²SCAN single point, 6 runs: from 7 s (10 atoms, 50 k-points, light settings) to 85 s (10 atoms, 6×6×6 k-mesh, spin-polarised) on 4 vCPUs (Intel Xeon), summing to 3.6 min.", "r²SCAN single point, 7 runs (spin-polarised): from 35 s (20 atoms, 25 k-points, light settings) to 86 s (20 atoms, 32 k-points, light settings) on 16 vCPUs (Intel Xeon), summing to 6.5 min.", "r²SCAN relaxation (10 atoms, 4×4×4 k-mesh, spin-polarised, 16 steps): 2.7 min on 16 vCPUs (Intel Xeon).", "r²SCAN single point with band energies, 3 runs (20 atoms, spin-polarised): from 47 s (18 k-points, bands at 15 k-points) to 4.0 min (108 k-points, bands at 133 k-points) on 16 vCPUs (Intel Xeon), summing to 7.6 min.", "r²SCAN+SOC single point with band energies, 2 runs (20 atoms, 18 k-points): 4.1 min (bands at 15 k-points) and 85 min (with a search for the band edges over many further k-points) on 16 vCPUs (Intel Xeon).", "Together these used 28 vCPU-hours."]}}